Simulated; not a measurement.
{"molecule": "WF5(OSiMe3)", "what": "The cross section and rate for the ionisation of pentafluoro(trimethylsiloxo)tungsten by electrons, with its polarisability, in the gas", "formula": "C3H9F5OSiW", "ligands": {"OSiMe3": "trimethylsiloxo"}, "about": "Each species is calculated as one molecule in vacuum, in its lowest form found. Molecules are chosen to fill series, and some have never been made.", "series": ["The ions of WF5X, in the gas"], "method": {"structure": "The lowest form found of the neutral, a singlet, from starts that the learned potential OrbMol-v2 proposed. It was relaxed in ωB97X-D3(BJ), in PySCF.", "cross_section": "The binary-encounter-Bethe (BEB) model of Kim and Rudd (Phys. Rev. A 50, 3954), a formula with no fitted constant, on the binding and kinetic energies of Hartree–Fock orbitals from PySCF 2.15.1. Those are in def2-TZVP. The level with the largest share (96%) of the orbital that ωB97X-D3(BJ)'s ion lacks is moved to ωB97M-V's vertical ionisation energy, as is any that lies above that, and the others keep Hartree–Fock's energies, which are often too deep. The rates depend strongly on those levels, so they're rougher than the peak. It's the total over all the ions that a collision gives, but leaves out excitation followed by autoionisation. Orbitals of like energies are listed together. Atoms beyond Ne have that basis uncontracted, and SBKJC core potentials, after Huo and Kim (Chem. Phys. Lett. 319, 576). Ionisation from those cores is left out.", "on_G₀W₀'s_levels": "The same sum, on ωB97X-D3(BJ)'s orbitals in that basis, with their binding energies from PySCF's G₀W₀ (density-fitted, by analytic continuation), and with no level moved. Each estimates a band of the photoelectron spectrum, without spin–orbit coupling, though beyond about 20 eV a real band often breaks up into satellites. Levels that DFT puts deeper than 40 eV only keep DFT's energies, and are marked so. A level's make-up is Löwdin's, in the free atoms' orbitals.", "dipole_and_polarisability": "ωB97M-V without its VV10 term, in PySCF, with all electrons in x2c-TZVPPall and diffuse functions. The polarisability is the electronic part alone, from the dipole in small static fields."}, "checks_against_measurements": ["On 1 measured peak cross section of a transition metal's compound, BEB on Hartree–Fock's levels is off by 0.30 Å² (2.0%), but that is too few to judge. BEB on G₀W₀'s levels is off by 9.7%.", "The rates, and the cross sections away from the peak, aren't checked.", "On 23 measured first photoelectron bands of transition metals' compounds (mostly closed shells), G₀W₀ is off by a mean of 0.25 eV (2.6%) and at most 0.7 eV, which passes the limit of 5% that was set beforehand. Their deeper levels aren't checked.", "On 16 measured polarisabilities (of hydrides, halides, three metallocenes and OsO4), ωB97M-V is off by a mean of 0.31 Å³ (3.6%), which passes the limit of 6% that was set beforehand, as do its trends. It had no case like this one, so this counts as unchecked."], "vertical_ionisation_energy_eV": {"ωB97M-V": 11.25, "PBE0-D3(BJ)": 10.98, "r²SCAN-D4": 10.7, "B2GP-PLYP-D3(BJ)": 11.31}, "Hartree–Fock_orbitals_[binding_eV,kinetic_eV,electrons]": [[12.5, 31.6, 4, "moved to the ionisation energy"], [15.1, 26.8, 2], [15.3, 34.8, 6], [15.8, 30.4, 4], [16.5, 50.5, 4], [16.6, 31.9, 2], [17.4, 86.1, 6], [18.0, 86.5, 6], [18.1, 76.4, 2], [18.8, 79.8, 6], [20.4, 67.7, 6], [20.7, 75.0, 2], [21.6, 77.5, 2], [22.1, 60.1, 2], [25.9, 33.0, 4], [27.1, 29.5, 2], [37.3, 76.8, 2], [42.8, 107.6, 6], [43.9, 103.3, 4], [61.0, 50.7, 6], [101.6, 37.3, 2], [305.5, 435.9, 6], [561.4, 794.3, 2], [716.1, 1013.4, 10]], "BEB_cross_section_Å²": {"12 eV": 0.148, "15 eV": 0.759, "20 eV": 3.54, "30 eV": 9.89, "50 eV": 16.3, "70 eV": 18.6, "100 eV": 19.3, "200 eV": 16.7, "500 eV": 10.6, "1000 eV": 6.63}, "its_peak": {"eV": 96, "Å²": 19.3}, "BEB_rate_coefficient_for_Maxwellian_electrons_m³_per_s": {"kT = 2 eV": {"value": 1.3e-16, "with_the_methods'_highest_and_lowest_ionisation_energies": [1.3e-16, 1.8e-16]}, "kT = 3 eV": {"value": 1.5e-15, "with_the_methods'_highest_and_lowest_ionisation_energies": [1.5e-15, 1.8e-15]}, "kT = 5 eV": {"value": 1.4e-14, "with_the_methods'_highest_and_lowest_ionisation_energies": [1.3e-14, 1.5e-14]}, "kT = 10 eV": {"value": 9.4e-14, "with_the_methods'_highest_and_lowest_ionisation_energies": [9.4e-14, 9.8e-14]}}, "on_G₀W₀'s_levels": {"G₀W₀_levels_[binding_eV,kinetic_eV,electrons,make-up]": [[11.7, 35.0, 4, "63% C 2p"], [13.6, 57.9, 4, "39% O 2p, 23% F 2p"], [14.1, 49.6, 2, "38% C 2p"], [14.3, 27.6, 2, "59% C 2p, 39% H 1s"], [14.5, 72.9, 4, "72% F 2p"], [14.5, 92.5, 2, "100% F 2p"], [14.8, 42.9, 4, "42% C 2p, 24% H 1s"], [15.2, 41.6, 2, "40% C 2p, 24% F 2p"], [15.2, 66.5, 2, "66% F 2p"], [15.2, 89.0, 4, "98% F 2p"], [15.3, 52.9, 4, "42% F 2p, 30% C 2p"], [15.6, 55.1, 2, "52% F 2p, 27% C 2p"], [15.8, 79.9, 4, "86% F 2p"], [16.3, 65.1, 2, "64% F 2p"], [17.4, 63.3, 6, "61% F 2p, 28% W 5d"], [17.7, 76.2, 2, "78% F 2p"], [18.3, 78.5, 2, "74% F 2p"], [19.0, 55.9, 2, "46% O 2p"], [22.9, 33.9, 4, "52% C 2s, 36% H 1s"], [23.8, 30.0, 2, "48% C 2s, 31% H 1s"], [31.0, 77.5, 2, "76% O 2s"], [36.3, 108.1, 8, "91% F 2s"], [37.1, 102.8, 2, "83% F 2s"], [54.2, 50.3, 6, "96% W 5p", "DFT's"], [90.0, 37.5, 2, "97% W 5s", "DFT's"], [279.6, 435.5, 6, "99% C 1s", "DFT's"], [524.6, 793.8, 2, "100% O 1s", "DFT's"], [674.1, 1012.9, 10, "100% F 1s", "DFT's"]], "BEB_cross_section_Å²": {"12 eV": 0.0558, "15 eV": 0.849, "20 eV": 5.14, "30 eV": 12.6, "50 eV": 19.7, "70 eV": 22.2, "100 eV": 22.7, "200 eV": 19.6, "500 eV": 12.3, "1000 eV": 7.64}, "its_peak": {"eV": 94, "Å²": 22.8}, "BEB_rate_coefficient_for_Maxwellian_electrons_m³_per_s": {"kT = 2 eV": 1.5e-16, "kT = 3 eV": 1.9e-15, "kT = 5 eV": 1.8e-14, "kT = 10 eV": 1.2e-13}, "agreement": "Its first level, at 11.66 eV, is 4% above ωB97M-V's vertical ionisation energy without its spin–orbit shift. Its peak is 18% above that on Hartree–Fock's levels, and its rate at kT = 3 eV is 28% above theirs."}, "in_ωB97M-V": {"dipole_moment_D": 5.66, "mean_polarisability_Å³": 16.8}, "atoms_in_ωB97X-D3(BJ)_Å": "W 0.000 0.000 0.000; F -1.398 -0.874 0.844; F -1.265 1.118 -0.782; F 1.307 0.959 -0.895; F 0.099 1.195 1.410; F -0.191 -1.111 -1.471; C 3.648 -1.332 2.178; Si 2.299 -2.278 1.326; C 2.888 -3.196 -0.174; C 1.306 -3.334 2.483; O 1.217 -1.104 0.743; H 3.244 -0.728 3.005; H 4.400 -2.022 2.595; H 4.159 -0.656 1.475; H 3.406 -2.520 -0.871; H 2.044 -3.660 -0.708; H 3.592 -3.995 0.114; H 0.463 -3.808 1.957; H 1.933 -4.133 2.912; H 0.900 -2.736 3.313", "run_times": ["ωB97X-D3(BJ) relaxations of a neutral species, with its vibrations, and its single points in four functionals and with spin–orbit coupling, and its ions at that structure, its Hartree–Fock orbitals and its dipole in small fields, in PySCF (20 atoms): 1,734 s on 16 vCPUs (AMD EPYC).", "ωB97X-D3(BJ) single points of a neutral and its cation, with the neutral's Hartree–Fock orbitals and G0W0 levels, in PySCF (20 atoms): 366 s on 16 vCPUs (Intel Xeon)."]}